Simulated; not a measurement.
{"formula": "Ba2OSe", "space_group": "P4/nmm", "property": "effective masses", "method": {"name": "r²SCAN+rVV10 without spin–orbit coupling or phonons, as the bare bands' conductivity masses, averaged over each edge's carriers at 300 K", "program": "The DFT code and BoltzTraP2 26.3.1", "known_error": "In our tests against HSE06 with spin–orbit coupling, r²SCAN's mean masses were 8% off for the electrons of 12 semiconductors and 13% off for the holes of nine, which were mostly too light."}, "notes": ["A carrier's mass is the harmonic mean over directions.", "The distance to the next band is the least at one k-point, among the states within 0.1 eV of the edge.", "Coordinates of k are in the reciprocal axes of the conventional cell.", "The remaining notes are on the crystal's structure and ground state.", "The gap in r²SCAN+rVV10 is typically 20 to 30% too narrow, by our tests."], "caution": "Some of these results are doubtful; see the notes after them.", "structure": {"origin_choice": 2, "cell": {"a": 4.903, "c": 9.677}, "sites": [["Ba", "2a", 0.75, 0.25, 0], ["Ba", "2c", 0.25, 0.25, 0.3445], ["O", "2c", 0.25, 0.25, 0.0948], ["Se", "2c", 0.25, 0.25, 0.6996]], "relaxed_in": "r²SCAN+rVV10", "starting_structure": "a calculated one from the Alexandria database"}, "values": {"electron_mass_mₑ": 0.47, "electron_masses_by_direction_mₑ": {"in the ab plane": 0.36, "along c": 1.1}, "electron_density_of_states_mass_mₑ": 0.51, "effective_density_of_conduction_states_at_300_K_per_cm3": 9.2e+18, "conduction_bottom_at": "Γ", "distance_to_the_next_conduction_band_eV": 0.58, "hole_mass_mₑ": 1.3, "hole_masses_by_direction_mₑ": {"in the ab plane": 7.1, "along c": 0.48}, "hole_density_of_states_mass_mₑ": 5.3, "effective_density_of_valence_states_at_300_K_per_cm3": 3.1e+20, "valence_top_at": "near k = (0.17, 0, 0)", "distance_to_the_next_valence_band_eV": 0.02}, "ground_state": {"method": "r²SCAN+rVV10", "program": "dft", "energy_above_hull_meV_per_atom": 29, "magnetic_order": "none"}, "notes_on_the_results": {"notes": ["HSE06 puts the valence top at Γ, so the holes' masses may differ from these.", "With spin–orbit coupling the valence top is at Γ, so the holes' masses may differ from these."]}, "run_times": {"this_property": ["r²SCAN+rVV10 single point with band energies, 2 runs (8 atoms, 75 k-points): 7 s (bands at 1 k-point) and 11 s (bands at 32 k-points) on 4 vCPUs (AMD EPYC).", "r²SCAN+rVV10 single point with band energies, 5 runs (8 atoms, 75 k-points): from 7 s (bands at 249 k-points) to 13 s (bands at 320 k-points) on 16 vCPUs (AMD EPYC), summing to 48 s.", "BoltzTraP2, band interpolation and Boltzmann transport (8 atoms, 6 bands, 669 irreducible k-points): 14 s on 4 vCPUs (Intel Xeon).", "Together these used 15 vCPU-minutes."]}}